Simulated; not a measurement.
{"formula": "RbGeVTe3", "space_group": "P2_1/m", "property": "relaxed structure and formation energy", "method": {"name": "r²SCAN+rVV10", "program": "dft"}, "notes": ["A learned potential took the relaxation's first steps, and DFT finished it. No distortion of lower symmetry was looked for, except any that an order of spins or orbitals brings, so the crystal may be unstable against one.", "The values with spin–orbit coupling rest on a further run, with no atom moved and the spins started along c. All the others leave it out.", "The hull is built from a list of measured and predicted phases of these elements, in the same method. Most of those were relaxed by a learned potential and then loosely by DFT, which in a few left the potential's cell as it was.", "In our tests the cohesive energies of 22 transition metals missed by 0.4 eV per atom on average, and a compound carries its elements' errors in proportion.", "A label such as Te1 counts that element's sites, in the structure's order.", "Our list of phases has no other structure of this formula, so none was compared.", "r²SCAN+rVV10 can choose the wrong magnetic order, or give one to a crystal that really has none."], "caution": "Some of these results are doubtful; see the notes after them.", "structure": {"cell": {"a": 9.137, "b": 4.067, "c": 11.12, "beta": 113.21}, "sites": [["Rb", "2e", 0.0656, 0.25, 0.2776], ["Ge", "2e", 0.4323, 0.25, 0.5493], ["V", "2e", 0.5243, 0.25, 0.1319], ["Te", "2e", 0.2864, 0.25, 0.8978], ["Te", "2e", 0.6404, 0.25, 0.7943], ["Te", "2e", 0.7484, 0.25, 0.4063]], "relaxed_in": "r²SCAN+rVV10", "before_relaxation": {"source": "a calculated one from the Alexandria database", "space_group": "P2_1/m", "cell": {"a": 9.284, "b": 4.108, "c": 11.255, "beta": 112.89}, "sites": [["Rb", "2e", 0.0654, 0.25, 0.2783], ["Ge", "2e", 0.4349, 0.25, 0.5518], ["V", "2e", 0.5225, 0.25, 0.1301], ["Te", "2e", 0.2906, 0.25, 0.8977], ["Te", "2e", 0.6387, 0.25, 0.7972], ["Te", "2e", 0.7406, 0.25, 0.3989]]}}, "values": {"formation_energy_eV_per_atom": -0.606, "energy_above_hull_meV_per_atom": 42, "cohesive_energy_eV_per_atom": 3.5, "band_gap_eV": 0.26, "gap_is_direct": false, "least_direct_gap_eV": 0.43, "density_g_per_cm3": 5.18, "volume_Å3_per_atom": 31.65, "magnetic_order": "ferromagnetic", "kind_of_order_is_decided_in_this_method": false, "net_moment_μB_per_formula_unit": 2.0, "formation_energy_with_spin_orbit_eV_per_atom": -0.6, "band_gap_with_spin_orbit_eV": 0.22, "dimensions_of_bonding": 3, "is_polar": false, "nearest_neighbours_Å": {"Ge–Te": 2.64, "V–Te": 2.65, "Rb–Ge": 3.52}, "neighbours": {"Rb": "1 Ge at 3.52 Å, 7 Te (2 at 3.65, 3 at 3.70 and 2 at 3.83 Å) and 2 Rb at 4.07 Å", "Ge": "3 Te (1 at 2.64 and 2 at 2.78 Å), 2 Ge at 2.82 Å and 1 Rb at 3.52 Å", "V": "6 Te at 2.65 to 2.93 Å [VTe₆ octahedron, uneven bonds, angles 85 to 101°]", "Te1": "3 V (1 at 2.65 and 2 at 2.77 Å) and 2 Rb at 3.65 Å", "Te2": "1 Ge at 2.64 Å, 2 V at 2.84 Å and 2 Rb at 3.70 Å", "Te3": "2 Ge at 2.78 Å, 1 V at 2.93 Å and 3 Rb (1 at 3.70 and 2 at 3.83 Å)"}, "shortest_distances_of_other_pairs_Å": {"V–V": 3.45, "Ge–V": 3.97}, "lowest_mixture_of_other_formulas": [{"formula": "VTe2", "space_group": "Pa-3", "share_of_atoms": 0.5, "formation_energy_eV_per_atom": -0.547, "structure_is_by_analogy": true}, {"formula": "Rb3GeTe3", "space_group": "C2/c", "share_of_atoms": 0.389, "formation_energy_eV_per_atom": -0.963, "structure_is_by_analogy": true}, {"formula": "Ge", "share_of_atoms": 0.111}], "energy_above_that_mixture_meV_per_atom": 42}, "notes_on_the_results": {"notes": ["Through its 3 Te, Ge shares edges with 2 V, and corners with 2 Ge (Ge–Te–Ge 94°). Through its 6 Te, V shares edges with 2 Ge and 4 V. That count leaves out Rb.", "The formation energy is relative to bcc Rb, diamond Ge, bcc V and trigonal Te.", "The magnetic order is undecided, since the lowest states are too close to rank with confidence.", "The band gap runs from the top of the valence bands at the zone-boundary point k = (0.5, 0, 0) in the minority spin to the bottom of the conduction bands at a point near k = (0, 0.3, 0.48) in the other. The least direct gap within one spin lies at a point near k = (0.5, 0.11, 0). Here k is in the reciprocal axes of the conventional cell.", "Spin–orbit coupling changes the gap by at most a third, and on average narrows the direct gaps by under a third of the least one, so the bands are taken not to be inverted by it.", "Calculated moments can open a gap as narrow as this crystal's in one that is really a metal, as r²SCAN's do in TaSe₂, though a real gap may also be wider."], "on_the_method": {"known_error": "On compounds with a large volume per atom in our tests, it missed measured formation enthalpies by 0.06 eV per atom and volumes by 1.7% on average. Its competing phases and elements may have used any of our builds. Put on one zero, their energies agreed within 0.13 meV per atom in nine of ten, but about one magnetic run in fifty ended in another state."}}, "run_times": {"relaxation_and_ground_state": ["The learned potential PET-OMat, first guess at the structure, which DFT may not use (12 atoms): 6 s on 4 vCPUs (AMD EPYC).", "r²SCAN+rVV10 single point, 2 runs (12 atoms): 14 s (60 k-points, light settings) and 31 s (24 k-points, spin-polarised) on 4 vCPUs (Intel Xeon).", "r²SCAN+rVV10 single point, 18 runs (spin-polarised): from 4 s (12 atoms, 60 k-points, light settings) to 99 s (48 atoms, 18 k-points, light settings) on 16 vCPUs, summing to 5.9 min.", "r²SCAN+rVV10 relaxation (12 atoms, 48 k-points, spin-polarised, 6 steps): 26 s on 16 vCPUs (Intel Xeon).", "r²SCAN+rVV10 single point with band energies, 3 runs (12 atoms, spin-polarised): from 11 s (120 k-points, bands at 29 k-points) to 34 s (120 k-points, bands at 120 k-points) on 16 vCPUs, summing to 57 s.", "r²SCAN+rVV10+SOC single point with band energies, 2 runs (12 atoms, 36 k-points): 53 s (with a search for the band edges over many further k-points) and 55 s (bands at 20 k-points) on 16 vCPUs (Intel Xeon).", "Together these used 2.5 vCPU-hours."]}}